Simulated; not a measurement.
{"formula": "CsSb", "space_group": "P2_1/c", "property": "electric field gradients and quadrupole couplings", "method": {"name": "r²SCAN+rVV10", "program": "dft", "known_error": "In our tests on 74 crystals, 83 quadrupole couplings of various elements lay typically 10% from the measured ones, and within 25% four times in five, though small ones can be far off."}, "notes": ["The gradients are for atoms at rest. Vzz is the tensor's principal value of largest size. A coupling is the size of eQVzz/h, for the isotope's tabulated quadrupole moment Q (Stone, IAEA, INDC(NDS)-0833, 2021). A site's number counts its element's sites in the structure's order.", "Spin–orbit coupling is left out, which can move the gradients at and beside Sb. In our tests it moved some heavy elements' by next to nothing, and Bi's in Bi₂Se₃ by over half.", "The remaining notes are on the crystal's structure and ground state.", "Without spin–orbit coupling, a narrow gap in r²SCAN+rVV10 of a compound of Sb, Te, Hg or Tl can be too wide as well as too narrow."], "caution": "Some of these results are doubtful; see the notes after them.", "structure": {"cell": {"a": 15.147, "b": 7.346, "c": 14.289, "beta": 114.04}, "sites": [["Cs", "4e", 0.1082, 0.1946, 0.4765], ["Cs", "4e", 0.1607, 0.5848, 0.6816], ["Cs", "4e", 0.3462, 0.6307, 0.0397], ["Cs", "4e", 0.3756, 0.137, 0.8675], ["Sb", "4e", 0.0697, 0.6975, 0.3688], ["Sb", "4e", 0.0939, 0.0725, 0.7344], ["Sb", "4e", 0.4038, 0.1114, 0.1501], ["Sb", "4e", 0.4346, 0.6548, 0.8085]], "relaxed_in": "r²SCAN+rVV10", "starting_structure": "a measured one from the Crystallography Open Database"}, "values": {"sites": {"Cs1": {"Vzz_1e21_V_per_m2": 8.21, "asymmetry": 0.93, "isotope": "133Cs", "quadrupole_coupling_size_MHz": 0.681, "highest_NQR_line_MHz": 0.132}, "Cs2": {"Vzz_1e21_V_per_m2": -5.45, "asymmetry": 0.84, "isotope": "133Cs", "quadrupole_coupling_size_MHz": 0.452, "highest_NQR_line_MHz": 0.089}, "Cs3": {"Vzz_1e21_V_per_m2": 7.85, "asymmetry": 0.86, "isotope": "133Cs", "quadrupole_coupling_size_MHz": 0.651, "highest_NQR_line_MHz": 0.129}, "Cs4": {"Vzz_1e21_V_per_m2": -5.57, "asymmetry": 0.62, "isotope": "133Cs", "quadrupole_coupling_size_MHz": 0.462, "highest_NQR_line_MHz": 0.095}, "Sb1": {"Vzz_1e21_V_per_m2": -42.6, "asymmetry": 0.45, "Vzz_axis": "at 85° to its shortest bond (to Sb)", "isotope": "121Sb", "quadrupole_coupling_size_MHz": 559, "highest_NQR_line_MHz": 162}, "Sb2": {"Vzz_1e21_V_per_m2": -44.5, "asymmetry": 0.46, "Vzz_axis": "at 86° to its shortest bond (to Sb)", "isotope": "121Sb", "quadrupole_coupling_size_MHz": 584, "highest_NQR_line_MHz": 169}, "Sb3": {"Vzz_1e21_V_per_m2": -43.7, "asymmetry": 0.43, "Vzz_axis": "at 85° to its shortest bond (to Sb)", "isotope": "121Sb", "quadrupole_coupling_size_MHz": 574, "highest_NQR_line_MHz": 166}, "Sb4": {"Vzz_1e21_V_per_m2": -43.7, "asymmetry": 0.48, "Vzz_axis": "at 86° to its shortest bond (to Sb)", "isotope": "121Sb", "quadrupole_coupling_size_MHz": 573, "highest_NQR_line_MHz": 165}}}, "ground_state": {"method": "r²SCAN+rVV10", "program": "dft", "energy_above_hull_meV_per_atom": 0, "magnetic_order": "none"}, "notes_on_the_results": {"notes": ["By Löwdin's projections, Sb2's p orbital along the axis of Vzz holds 1.49 electrons, and the two across it 1.00 each on average; Sb3's p orbital along the axis of Vzz holds 1.48 electrons, and the two across it 1.01 each on average; Sb4's p orbital along the axis of Vzz holds 1.49 electrons, and the two across it 1.01 each on average. These counts move charge from anions to cations, so they compare only between sites with like neighbours, and to about 0.03 electron. In our tests such counts followed large changes of a gradient, but not always those of about 10%.", "Where the asymmetry is near 1, Vzz's sign and axis say little."]}, "run_times": {"this_property": ["r²SCAN+rVV10 single point with electric field gradients (32 atoms, 32 k-points): 50 s on 16 vCPUs (Intel Xeon).", "r²SCAN+rVV10 single point (32 atoms, 32 k-points): 72 s on 16 vCPUs (Intel Xeon).", "Together these used 33 vCPU-minutes."]}}